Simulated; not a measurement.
{"formula": "Yb2CuGe6", "space_group": "C2/m", "property": "plasma frequency and Fermi velocity", "method": {"name": "r²SCAN", "program": "The DFT code and BoltzTraP2 26.3.1", "known_error": "In our tests on 28 metals, its plasma frequencies missed the measured ones by 13% in the median and were mostly too high, most of all in the magnets Fe and FeSn, at 1.7 and 2.6 times the measured."}, "notes": ["BoltzTraP2 interpolated the bands from 1248 irreducible k-points. The sums over the Fermi surface are at 300 K, without spin–orbit coupling. The plasma frequency is Drude's, unscreened. All electrons are taken to have one mean free path λ, which isn't calculated. Correlations that make electrons heavier are left out.", "The remaining notes are on the crystal's structure and ground state.", "r²SCAN binds trivalent Yb too weakly, by about 0.6 eV for each Yb atom beyond its usual error, and divalent YbCl₂ by 0.4, in our tests against measurement. It also puts Yb's filled 4f levels too high, which narrows the gap of a compound of divalent Yb or closes it."], "caution": "The crystal's structure or ground state is in some doubt; see the notes after the results.", "values": {"plasma_frequency_eV": 2.56, "rms_fermi_velocity_1e5_m_per_s": 3.09, "resistivity_times_mean_free_path_1e-16_ohm_m2": 25.6, "lowest_plasma_frequency_eV": 1.99, "highest_plasma_frequency_eV": 2.98, "resistivity_times_mean_free_path_along_best_axis_1e-16_ohm_m2": 19.8, "resistivity_times_mean_free_path_along_worst_axis_1e-16_ohm_m2": 39.8}, "structure": {"cell": {"a": 8.003, "b": 8.171, "c": 10.824, "beta": 100.64}, "sites": [["Yb", "8j", 0.0842, 0.2503, 0.3363], ["Cu", "4i", 0.1965, 0, 0.7875], ["Ge", "4i", 0.0568, 0, 0.1156], ["Ge", "4i", 0.1445, 0, 0.5627], ["Ge", "4i", 0.3592, 0, 0.4223], ["Ge", "4i", 0.4983, 0, 0.8846], ["Ge", "8j", 0.2209, 0.2766, 0.8848]], "relaxed_in": "r²SCAN", "starting_structure": "a calculated one from the Materials Project"}, "ground_state": {"method": "r²SCAN", "program": "dft", "energy_above_hull_meV_per_atom": 5, "magnetic_order": "none"}, "notes_on_the_results": {"notes": ["The plasma frequency is 2.98 eV at 2° from a, 2.61 along b and 1.99 at 2° from the normal to the ab plane, with a root mean square of 2.56. On their own k-mesh, these sums have 0.51 states per eV and atom at the Fermi level.", "The resistivity times λ is 19.8 × 10⁻¹⁶ Ω m² at 2° from a, 24.1 along b and 39.8 at 2° from the normal to the ab plane, with a harmonic mean of 25.6.", "The remaining notes are on the crystal's structure and ground state.", "Spin–orbit coupling takes the ground state's density of states at the Fermi level from 0.55 to 1.32 per eV per atom. So large a change may come from a sharp peak, and is then unreliable."]}, "run_times": {"this_property": ["r²SCAN single point with band energies, 8 runs (18 atoms, 120 k-points): from 23 s (bands at 73 k-points) to 97 s (bands at 624 k-points) on 16 vCPUs (AMD EPYC), summing to 8.0 min.", "BoltzTraP2, band interpolation and Boltzmann transport, 4 runs (18 atoms, 32 bands): from 10 s (73 irreducible k-points) to 18 s (1,248 irreducible k-points) on 4 vCPUs (AMD EPYC), summing to 52 s.", "Together these used 2.2 vCPU-hours."]}}